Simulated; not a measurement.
{"step": "Ir(acac)(CO)2* → Ir(CO)2* + acac*", "covered_by": "H*, 10 in the cell, or 5.5 a nm²", "abbreviations": {"acac": "acetylacetonate, C5H7O2"}, "face": "Ir(211)", "about": "Part of a network of reactions for the thermal atomic layer deposition of Ir on itself. The slab was cut from the crystal at rev-vdW-DF2's lattice (a = 3.859 Å), and is 8.5 Å thick, with its lowest 50% of atoms held. It has (111) terraces three atoms wide, between (100) steps. In rev-vdW-DF2's tests of this slab with Cl, CO and an adatom, a finer k-mesh than the energies' moved an energy of adsorption by up to 0.008 eV (0.4%), a wider cell (where the site was the same) by 0.009 eV (0.5%), and more held layers by 0.02 eV (1.2%), where the percentages are of those energies' mean size.", "method": "Plane-wave PAW DFT in our DFT code. rev-vdW-DF2 made the structures and vibrations, from starts that learned potentials proposed, and r²SCAN+rVV10, optB88-vdW and RPBE are single points on those structures. optB88-vdW is close kin to rev-vdW-DF2, so their agreement shows little. RPBE has no dispersion, so it binds large fragments too weakly, to the slab and to each other. A star marks what is adsorbed. Energies are electronic, with no zero-point energy unless they say so. PET-MAD ran with D3 dispersion. The slab is Ir120, with its lowest 60 atoms held, in a cell of 1.82 nm² by 25 Å, with a dipole correction. Its k-mesh is 2×2 shifted for structures and 2×2 shifted for energies, which are extrapolated from a Gaussian smearing of 0.2 eV. Each energy had a search for lower electronic states. rev-vdW-DF2's also tested for a magnet, and the other methods have spin only where it found one. In a bond or a structure the slab's atoms are marked (s) and the layer's (l), and z is from the slab's highest atom under the layer alone. Atoms count as bonded within 1.22 times the sum of their covalent radii plus 0.1 Å, and hollows of different stacking aren't told apart. Wavenumbers are with the slab held still, so by the reduced mass the stretch of a bond to one of its atoms is too low, by up to about half where that atom is much the lighter. The layer is held still too, so the stretch of a heavy atom's bond to one of its light atoms can be several times too low. The layer's copies are spectators, and whatever the equation names is added to them. Every structure has that same count, which stay whole on the slab but are arranged anew, and its energy is taken against the layer alone, as its own search arranged it, which needn't be the lowest way. What is added can squeeze the spectators into the rest of a small cell, which can cost more than on a wide face at this coverage. Only a metal atom that is added, bare or in a complex, may bond to spectators, and not if one of its ligands is their like. Any other bond to one counts as another species, and so as another step. Whether such a layer would form, or last at a process's temperature, isn't tested here. Each reactant and product is at its lowest found, in a cell of its own with the whole layer. But Ir(acac)(CO)2* was sought by landing the free molecule, so a lower form may lie behind a barrier. A path may pass through such a form, and the values still count from the given one.", "the_layer_alone_in_rev-vdW-DF2": {"copies_by_their_bonds": {"H to 2 Ir": 10}}, "search": "The learned potential PET-MAD began 32 scans, tried tops in 64 further arrangements of the spectators, and refined the lowest. DFT tried 3 of its lowest paths, and a lower one may exist. Moves between sites, of the spectators too, are taken to be faster than the step.", "known_errors": ["Against 15 barriers of small molecules on Ru, Rh, Ir and NiAl, derived from measurements (three are those of functionals that match molecular beams, one of them RPBE), the mean absolute error was 0.41 eV (46% of the mean size) in rev-vdW-DF2, 0.50 (55%) in r²SCAN+rVV10, 0.35 (39%) in optB88-vdW and 0.16 (18%) in RPBE. On average rev-vdW-DF2 put the 7 from the gas 0.56 eV (77%) too low, the 5 splittings on the surface 0.29 eV (31%) too low and the 3 recombinations 0.28 eV (22%) too high. In rev-vdW-DF2, 29 differences between them of over 0.2 eV (0.87 on average) were 58% off, and 86% had the right sign. So rev-vdW-DF2 missed our pass mark (0.2 eV and 25%, with differences under 50% off and 85% right in sign). RPBE met it. Trends between faces are barely tested. No measured case had a halogen, a precursor or a large ligand, or was on Mo or a silicide.", "In all 26 whole reactions that were checked against tabulated enthalpies (of metal halides, carbonyls and RuO₄), all four methods put the way from the gaseous precursor to the film too far uphill, by a mean 1.6 to 1.9 eV a molecule (47% to 57% of the mean size). Their spread doesn't show this error, and how it's shared among the steps is unknown.", "That check is of clean faces. Among spectators only two values were checked, water's binding among O on Ru and CO's barrier to burning among O on Rh (with 0.44 of a layer, against the measured 0.5), and the mean absolute error was 0.18 eV (20% of the mean size) in rev-vdW-DF2, 0.33 (37%) in r²SCAN+rVV10, 0.18 (21%) in optB88-vdW and 0.27 (30%) in RPBE. These are too few for a pass.", "A lower arrangement may exist. A fragment that is no step's reactant has seldom had such a start.", "Of 161 random states and tops on covered faces, a search twice as long from another seed found one lower by over 0.1 eV for 29 (18%), by 1.12 eV at most, and only a higher one for 25. It found one for 1 of the 2 that had none.", "In 14 random cases with no spin in the narrower cells, VASP's r²SCAN+rVV10 gave the saddles' heights over their two ends within 0.008 eV of this program's on average (1.0% of their mean size), and 0.04 eV at worst."], "outcome": "The top is a saddle that was converged on DFT's forces, with a negative curvature along its mode. DFT relaxations from its two sides gave the structures before and after it. Those could stop at 0.05 eV/Å, so either may be a shelf and no true minimum.", "top_above_the_reactants_eV": {"covered": {"rev-vdW-DF2": 0.27, "r²SCAN+rVV10": 0.33, "optB88-vdW": 0.24, "RPBE": 0.12, "range": "0.21 eV, 88% of their mean size (0.09 eV without RPBE)"}, "clean": {"rev-vdW-DF2": 0.06, "r²SCAN+rVV10": 0.1, "optB88-vdW": 0.04, "RPBE": -0.08}}, "top_above_the_free_molecule_eV": {"covered": {"rev-vdW-DF2": -2.59, "r²SCAN+rVV10": -3.22, "optB88-vdW": -2.47, "RPBE": -0.28, "range": "2.94 eV, 137% of their mean size (0.75 eV without RPBE)", "signs": "agree"}, "clean": {"rev-vdW-DF2": -4.3, "r²SCAN+rVV10": -4.99, "optB88-vdW": -4.21, "RPBE": -2.05}}, "rise_of_the_top_from_the_clean_face_eV": {"rev-vdW-DF2": 1.71, "r²SCAN+rVV10": 1.77, "optB88-vdW": 1.74, "RPBE": 1.77, "range": "0.06 eV, 3% of their mean size (0.06 eV without RPBE)", "signs": "agree"}, "entrance": "PET-MAD pressed the molecule through the layer onto the slab and lifted it off in several ways, and DFT relaxed only the highest point of the lowest one or two, with the height of its centre held and springs that keep its bonds from stretching far, which can raise it. A point whose layer then moved by over 0.8 Å is passed over, so the easiest way in may be lower. It lay 2.9 Å from the slab, and at -0.70 eV against the free molecule in rev-vdW-DF2. So no clear barrier over the gas was seen, but the potential may hide one further in.", "rates": {"about": "By transition-state theory, at kT/h over the highest in free energy of the top and the two sides, with no tunnelling, diffusion or count of equivalent paths. Where two fragments meet, a constant is per site, and is to be multiplied by both coverages. The adsorbate's atoms vibrate harmonically on a rigid slab, with imaginary modes and those under 50 cm⁻¹ raised to that, which understates the entropy of what is loosely bound. They leave out the layer's own vibrations and the entropy of its arrangements. The products apart have no energy here, so no rise to them is counted.", "°C": [200, 300, 400], "forward": {"rev-vdW-DF2_zero_point_change_to_the_top_eV": -0.04, "rev-vdW-DF2_prefactor_over_the_top_at_300_°C_per_s": "2.2e+13", "log10_rate_constant_per_s": {"rev-vdW-DF2": [10.8, 11.3, 11.6], "r²SCAN+rVV10": [10.2, 10.8, 11.2], "optB88-vdW": [11.1, 11.6, 11.9], "RPBE": [12.5, 12.7, 12.8], "range": [2.3, 1.9, 1.6], "range_without_RPBE": [0.9, 0.8, 0.7]}}, "from_the_gas": {"about": "Of an ideal gas that is trapped at every collision, and then either leaves or takes this step, on 15 sites a nm². It assumes a free way to where the path begins, which may be a ready hole in the layer, so the real chance may be orders of magnitude lower.", "collisions_per_site_and_s_at_10_Pa": [4300.0, 3900.0, 3600.0], "log10_chance_per_collision_if_the_way_in_is_free": {"rev-vdW-DF2": [0.0, 0.0, 0.0], "r²SCAN+rVV10": [0.0, 0.0, 0.0], "optB88-vdW": [0.0, 0.0, 0.0], "RPBE": [-1.7, -2.2, -2.5], "range": [1.7, 2.2, 2.5], "range_without_RPBE": [0.0, 0.0, 0.0]}}}, "in_rev-vdW-DF2": {"apart": {"Ir(acac)(CO)2*": "Ir to 5 Ir; O to 1 Ir; C to 1 Ir (×2)"}, "along_the_path": {"before": {"eV_against_the_top_on_the_structures_mesh": -0.22, "parting_Ir1–O15_Å": 2.26, "bonded": "Ir to 5 Ir; O to 1 Ir; C to 1 Ir (×2)"}, "top": {"eV_against_the_top_on_the_structures_mesh": 0.0, "parting_Ir1–O15_Å": 3.05, "bonded": "Ir to 5 Ir; O to 1 Ir; C to 1 Ir (×2)"}, "after": {"eV_against_the_top_on_the_structures_mesh": -0.14, "parting_Ir1–O15_Å": 3.62, "bonded": "Ir to 5 Ir; O to 1 Ir; C to 1 Ir (×2)"}}, "at_the_top": {"bonds_to_the_slab_Å": {"Ir1–Ir(s)": [2.65, 2.68, 2.72, 2.75, 2.76], "O7–Ir(s)": [2.09], "C8–Ir(s)": [2.14], "C18–Ir(s)": [2.05]}, "own_bonds_Å": {"C2–C6": 1.49, "C6–O7": 1.26, "C6–C8": 1.47, "C8–C10": 1.52, "C10–C11": 1.51, "C10–O15": 1.23, "Ir1–C16": 1.88, "C16–O17": 1.16, "Ir1–C18": 2.02, "C18–O19": 1.18}, "bader_charge_e": -0.32, "bader_charges_e": {"Ir1": 0.32, "C2": 0.01, "C6": 0.82, "O7": -1.05, "C8": -0.16, "C10": 0.96, "C11": -0.01, "O15": -1.11, "C16": 0.97, "O17": -1.08, "C18": 0.81, "O19": -1.06}, "work_function_eV": {"the_layer_alone": 5.71, "with_it": 5.22}, "wavenumbers_cm-1": "59i 37 44 51 61 69 73 77 95 106 109 118 123 137 197 208 247 296 314 345 371 391 397 466 470 488 494 559 601 647 787 883 936 964 976 1002 1011 1100 1183 1303 1316 1339 1396 1399 1410 1413 1498 1631 1797 1986 2888 2942 2992 2996 2999 3048 3063", "to_the_nearest_spectators_Å": ["H12–H(l) 2.52", "C18–H(l) 3.28", "O17–H(l) 3.29"], "structure_Å": "Ir1 0.00 0.00 0.82; C2 -3.13 -3.75 3.66; H3 -3.87 -2.97 3.85; H4 -3.63 -4.69 3.39; H5 -2.55 -3.95 4.58; C6 -2.21 -3.36 2.54; O7 -2.39 -2.22 2.02; C8 -1.15 -4.27 2.12; H9 -1.25 -5.25 2.61; C10 0.26 -3.75 2.33; C11 1.34 -4.80 2.52; H12 0.95 -5.82 2.60; H13 2.03 -4.75 1.66; H14 1.93 -4.54 3.41; O15 0.54 -2.56 2.39; C16 1.26 0.34 2.17; O17 1.97 0.53 3.06; C18 -1.50 0.89 1.84; O19 -1.78 1.28 2.91; Ir(s) -0.19 1.31 -1.47; Ir(s) 0.35 -1.42 -1.42; Ir(s) 2.21 0.38 -0.72; Ir(s) -2.49 0.84 0.04; Ir(s) -1.88 -1.86 0.02; Ir(s) -1.38 -4.55 0.01; H(l) 0.85 -6.78 0.27; H(l) -1.29 3.76 0.28; H(l) 4.62 0.89 1.15"}}, "notes": ["Where a top lies below the reactants or the products, the barrier is only the rise to the higher of those."], "doubts": ["Some of these results are doubtful; see the notes after them."], "notes_on_the_results": {"doubts": ["In rev-vdW-DF2 4 of 6 starts of Ir(acac)(CO)2* didn't stay as they were. The lowest of those became Ir(acac)(CO)* + CO*, 0.54 eV below the given state, which may be short-lived."]}, "run_times": ["a search for a fragment's layers with the learned potential PET-MAD (163 atoms): 3,599 s on 16 vCPUs (AMD EPYC).", "anneals by molecular dynamics, and relaxations with a learned potential, and not DFT (130 atoms): 64 s on one shared H100.", "relaxations with a learned potential, and not DFT (130 atoms): 1 s on one shared H100.", "rev-vdW-DF2 relaxation of a slab in our DFT code, 4 runs (130 atoms): 131 to 173 s each on 16 vCPUs (AMD EPYC).", "rev-vdW-DF2 single point on a slab in our DFT code, with a search for lower electronic states, 4 runs (130 to 149 atoms): 121 to 847 s each on 16 vCPUs (AMD EPYC, Intel Xeon).", "a search for a fragment's poses with the learned potential PET-MAD (139 atoms): 2,344 s on 16 vCPUs (Intel Xeon).", "a search for a step's saddles with the learned potential PET-MAD, 2 runs (139 to 149 atoms): 1,503 to 1,963 s each on 16 vCPUs (AMD EPYC).", "a search for a fragment's poses among spectators with the learned potential PET-MAD (149 atoms): 1,600 s on 16 vCPUs (AMD EPYC).", "rev-vdW-DF2 search for a saddle and its ends in our DFT code, with the learned potential PET-MAD choosing the steps (149 atoms): 4,492 s on 16 vCPUs (AMD EPYC).", "r²SCAN+rVV10 single point on a slab in our DFT code, with a search for lower electronic states, 2 runs (130 to 149 atoms): 253 to 549 s each on 16 vCPUs (AMD EPYC, Intel Xeon).", "optB88-vdW single point on a slab in our DFT code, with a search for lower electronic states, 2 runs (130 to 149 atoms): 96 to 171 s each on 16 vCPUs (AMD EPYC, Intel Xeon).", "RPBE single point on a slab in our DFT code, with a search for lower electronic states, 2 runs (130 to 149 atoms): 70 to 129 s each on 16 vCPUs (AMD EPYC, Intel Xeon).", "rev-vdW-DF2 force constants of an adsorbate by finite differences in our DFT code, 4 runs (149 atoms): 1,713 to 4,216 s each on 16 vCPUs (AMD EPYC, Intel Xeon)."]}